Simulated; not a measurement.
{"formula": "RbHgGaF6", "space_group": "P312", "property": "electric field gradients and quadrupole couplings", "method": {"name": "r²SCAN", "program": "dft", "known_error": "These runs use's own PAW data, which differ from the ground state's."}, "notes": ["The gradients are for atoms at rest. Vzz is the tensor's principal value of largest size. A coupling is the size of eQVzz/h, for the isotope's tabulated quadrupole moment Q (Stone, IAEA, INDC(NDS)-0833, 2021).", "Spin–orbit coupling is left out, which can move the gradients at and beside Hg. In our tests it moved some heavy elements' by next to nothing, and Bi's in Bi₂Se₃ by over half.", "We haven't compared a gradient at Hg with measurement, so the known error doesn't cover it.", "The remaining notes are on the crystal's structure and ground state.", "The gap of a halide in r²SCAN is typically 25 to 35% too narrow, by our tests.", "With spin–orbit coupling a gap in r²SCAN is usually too narrow, so it needn't be nearer the real one than the gap without."], "caution": "Some of these results are doubtful; see the notes after them.", "values": {"sites": {"Rb": {"Vzz_1e21_V_per_m2": -2.57, "asymmetry": 0.0, "isotope": "87Rb", "quadrupole_coupling_size_MHz": 8.29, "highest_NQR_line_MHz": 4.14}, "Hg": {"Vzz_1e21_V_per_m2": 15.6, "asymmetry": 0.0, "Vzz_axis": "along c", "isotope": "201Hg", "quadrupole_coupling_size_MHz": 146, "highest_NQR_line_MHz": 73.0}, "Ga": {"Vzz_1e21_V_per_m2": 0.44, "asymmetry": 0.0, "isotope": "69Ga", "quadrupole_coupling_size_MHz": 1.8, "highest_NQR_line_MHz": 0.902}, "F": {"Vzz_1e21_V_per_m2": -7.66, "asymmetry": 0.95}}}, "structure": {"cell": {"a": 5.711, "c": 5.807}, "sites": [["Rb", "1a", 0, 0, 0], ["Hg", "1d", "1/3", "2/3", 0.5], ["Ga", "1f", "2/3", "1/3", 0.5], ["F", "6l", 0.4016, 0.0524, 0.687]], "relaxed_in": "r²SCAN", "starting_structure": "a calculated one from the Alexandria database"}, "ground_state": {"method": "r²SCAN", "program": "dft", "energy_above_hull_meV_per_atom": 29, "magnetic_order": "none"}, "notes_on_the_results": {"notes": ["Where the asymmetry is near 1, Vzz's sign and axis say little."]}, "run_times": {"this_property": ["r²SCAN single point with electric field gradients (9 atoms, 7×7×7 k-mesh): 27 s on 4 vCPUs (Intel Xeon)."]}}